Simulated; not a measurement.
{"material": "amorphous Si₇₀Al₃₀ oxynitride with 26% N", "nominal_atomic_percent": {"Al": 11.38, "N": 16.14, "O": 45.94, "Si": 26.54}, "how_its_cells_were_made": "The learned potential PET-MAD-S 1.6 cooled 6 melts of about 101 atoms (starting temperature 3900 to 4400 K) at 86 to 97 K/ps, with its pressure corrected to DFT's, to 45% of their starting temperature, and then to 300 K in a few ps. VASP, in r²SCAN+rVV10 without spin, then relaxed each glass's atoms and volume at 0 K. Springs kept the hot anions from pairing. So fast a quench leaves more disorder than a real glass has, and the composition may really crystallise or unmix.", "cell": "Number 4 of 6. One cell's values scatter about the glass's.", "atoms_in_the_cell": {"Al": 11, "N": 17, "O": 47, "Si": 28}, "structure": {"method": "A learned potential's quench, last relaxed in r²SCAN+rVV10 by our DFT code.", "cubic_cell_side_angstrom": 10.891, "positions_angstrom": {"Al": [[9.65, 1.87, 4.43], [2.64, 1.44, 2.47], [2.72, 5.72, 2.55], [1.38, 4.69, 10.28], [4.39, 0.62, 9.43], [5.3, 2.84, 5.27], [7.79, 9.51, 2.16], [9.76, 6.63, 6.77], [9.81, 3.25, 10.38], [7.25, 2.05, 9.09], [7.36, 10.34, 9.48]], "N": [[6.52, 4.2, 5.71], [10.29, 5.09, 10.56], [0.21, 6.08, 5.62], [5.78, 4.83, 9.93], [3.75, 9.85, 10.0], [1.13, 3.87, 7.03], [9.81, 6.4, 2.24], [3.56, 2.74, 5.84], [7.8, 6.84, 9.98], [8.53, 1.05, 5.54], [1.31, 1.19, 1.19], [10.48, 3.43, 4.66], [6.82, 10.61, 3.27], [0.08, 3.6, 1.92], [0.8, 2.83, 9.67], [1.48, 5.89, 1.07], [7.36, 7.67, 1.86]], "O": [[3.37, 7.91, 1.07], [2.93, 10.74, 5.77], [1.59, 8.18, 10.09], [5.03, 6.55, 8.44], [9.28, 4.71, 6.66], [5.36, 3.87, 3.66], [7.01, 9.79, 5.84], [7.7, 5.04, 1.18], [2.88, 5.4, 9.82], [8.48, 7.65, 6.28], [9.85, 1.25, 2.87], [6.17, 0.81, 9.76], [4.45, 0.84, 7.71], [7.61, 5.56, 3.67], [10.15, 6.78, 8.45], [5.87, 1.24, 5.19], [5.87, 3.21, 1.17], [3.38, 2.95, 2.0], [4.3, 5.36, 1.93], [9.98, 7.82, 0.06], [10.31, 1.77, 7.44], [3.25, 1.71, 10.19], [7.92, 3.25, 10.25], [9.41, 9.97, 7.06], [4.7, 8.87, 3.54], [3.89, 4.15, 7.93], [5.6, 7.91, 10.61], [1.58, 8.26, 5.65], [9.49, 9.27, 2.37], [1.97, 1.41, 7.57], [3.97, 0.46, 2.99], [4.05, 8.31, 5.97], [7.66, 9.55, 0.16], [5.35, 6.48, 4.54], [8.34, 0.71, 8.61], [2.28, 9.26, 7.84], [0.92, 8.33, 1.81], [1.8, 4.75, 3.67], [2.84, 5.63, 6.06], [7.51, 2.93, 7.68], [1.55, 2.02, 3.71], [9.69, 1.76, 0.33], [1.25, 10.85, 9.69], [5.26, 9.86, 1.29], [2.85, 6.97, 3.93], [7.27, 9.08, 8.31], [7.41, 5.62, 7.81]], "Si": [[7.14, 7.93, 0.21], [10.67, 1.8, 1.6], [4.43, 8.9, 0.29], [10.79, 4.44, 5.94], [3.3, 1.21, 6.64], [6.24, 5.16, 4.39], [7.64, 4.31, 6.92], [0.86, 3.45, 3.5], [0.82, 2.45, 7.93], [9.53, 6.63, 9.91], [4.31, 7.69, 4.51], [5.15, 10.29, 2.86], [7.08, 0.23, 4.91], [4.69, 3.81, 2.11], [2.19, 9.54, 9.41], [1.7, 1.36, 10.45], [1.82, 7.59, 0.68], [8.08, 6.21, 2.27], [6.78, 4.14, 0.22], [1.77, 6.65, 5.33], [4.28, 5.21, 9.08], [10.76, 5.23, 1.42], [2.73, 9.22, 6.31], [9.15, 0.68, 7.11], [6.52, 6.15, 9.03], [8.02, 9.06, 6.87], [2.86, 4.09, 6.66], [10.21, 8.04, 1.69]]}}, "density": {"method": "The volume that VASP's r²SCAN+rVV10 gave after the learned potential's quench.", "known_error": "It was 4% from the measured density (root mean square) in 45 oxide glasses and dense films.", "g_per_cm3": 2.66}, "thermal_conductivity": {"method": "Calculated by the harmonic theory of Allen and Feldman, in r²SCAN+rVV10 without spin, by our plane-wave PAW DFT code. That relaxed the cell's atoms again at its volume, to 0.003 eV/Å, and found its force constants by perturbation theory, at 500 eV and Γ. They were interpolated to 4×4×4 wavevectors, with the long-ranged forces of the Born charges. A mode's diffusivity sums its couplings to the others by the heat flux, and we gave that sum's delta function a Gaussian's standard deviation of 1.6 meV, which is four spacings of the lower half of the modes. The modes have Bose–Einstein statistics, and the structure is frozen at every temperature. Anharmonicity, the long free paths of sound waves, any electrons' heat and a film's interfaces are left out.", "known_error": "It usually reads low, and it failed its check on films. For about 55 bulk oxide glasses at room temperature, it gave a median 0.8 of the measured value, and 0.65 to 1.1 for eight in ten. About a quarter of those were measured as diffusivities, which we multiplied by our own heat capacities. For 19 oxide and nitride films the median was 0.8 too, but that range was 0.5 to 1.6, and it predicted the changes between one laboratory's films no better than assuming none. In–Zn and In–Ga–Zn oxides read 0.45 to 0.75, and no oxide of Hf or Zr could be checked. Other temperatures are nearly unchecked, and the cold values can be much lower still, as Si₃N₄'s was at 100 K.", "at_300_k_w_per_m_k": 1.04, "along_x_y_and_z_at_300_k_w_per_m_k": [1.06, 1.04, 1.03], "by_temperature_w_per_m_k": {"100 K": 0.452, "150 K": 0.671, "200 K": 0.833, "250 K": 0.953, "300 K": 1.04, "400 K": 1.17, "500 K": 1.25, "600 K": 1.29}}, "dielectric_response": {"method": "Perturbation theory in r²SCAN+rVV10 by our DFT code, on a shifted 2×2×2 mesh, with the ions' part from the harmonic modes at Γ. One soft mode can dominate that part in a cell.", "known_error": "These weren't themselves checked against measurements. In 356 oxide cells both constants were a median 2% above those of a method in VASP, whose static constant erred by about 25% against measured oxides. That one was 1.6 to 1.8 times too high for five of nine films with much La or Zr, and only 0.4 to 0.6 of the four highest measured constants, those of Nb₂O₅, SrTa₂O₆, LaLuO₃ and a bismuth borate.", "electronic_dielectric_constant": 2.77, "static_dielectric_constant": 5.8, "mean_born_charges_e": {"Al": 2.69, "N": -2.09, "O": -1.76, "Si": 3.17}}, "run_times": ["r²SCAN+rVV10 relaxation, perturbation theory with a field and Allen–Feldman sums in our DFT code (103 atoms): 404 s on 16 vCPUs (AMD EPYC)."]}